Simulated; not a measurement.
{"formula": "TiV7O12", "space_group": "P1", "property": "infrared spectrum", "method": {"name": "r²SCAN+U (U = 1.4 eV on Ti and 1 eV on V), from the harmonic vibrations at Γ and the Born charges, with those charges from Berry phases, and with the electronic permittivity in HSE06", "program": "dft", "known_error": "In our tests of r²SCAN on 200 measured infrared and Raman lines of 41 crystals, half of the frequencies were within 1.6% and nine in ten within 7%, soft ones worst, but no intensity was compared with a measurement; none of those tests was on a magnet."}, "notes": ["In our tests HSE06's electronic permittivity was 5% below the measured one in MnO, and 7 to 25% below PBEsol+U's in four oxides.", "By symmetry, the optical modes are 57A, seen in both Raman and infrared spectra.", "Only a few kinds of bond are examined in naming a mode's motion, so it may also stretch others.", "The lines are at their harmonic, transverse frequencies. Stability away from Γ wasn't calculated. Intensities are areas, averaged over directions and for a mole of the formula as it's written. A relative one has the largest as 100. Only the main shares of the kinetic energy are given.", "The remaining notes are on the crystal's structure and ground state.", "In our tests on oxides, the gap in r²SCAN with a U missed measured ones by 0.5 eV on average, and was about as often too wide as too narrow.", "r²SCAN+U can choose the wrong magnetic order, or give one to a crystal that really has none."], "caution": "Some of these results are doubtful; see the notes after them.", "structure": {"cell": {"a": 5.021, "b": 5.482, "c": 7.461, "alpha": 96.56, "beta": 90, "gamma": 89.73}, "sites": [["Ti", "1a", -0.0074, 0.0037, -0.0022], ["V", "1a", -0.0054, 0.4114, 0.2979], ["V", "1a", 0.4973, 0.5171, 0.4896], ["V", "1a", 0.4956, 0.9069, 0.7904], ["V", "1a", 0.4953, 0.5067, 0.9921], ["V", "1a", 0.501, 0.9005, 0.3005], ["V", "1a", 0.9962, 0.0157, 0.4921], ["V", "1a", 0.9969, 0.4061, 0.7929], ["O", "1a", 0.1491, 0.3611, 0.5505], ["O", "1a", 0.1451, 0.0566, 0.2317], ["O", "1a", 0.1806, 0.7122, 0.8986], ["O", "1a", 0.3058, 0.2001, 0.8969], ["O", "1a", 0.3403, 0.8668, 0.5503], ["O", "1a", 0.3396, 0.5507, 0.2338], ["O", "1a", 0.6445, 0.5582, 0.7438], ["O", "1a", 0.6611, 0.8626, 0.043], ["O", "1a", 0.6918, 0.2111, 0.3935], ["O", "1a", 0.8144, 0.7117, 0.3956], ["O", "1a", 0.8499, 0.0586, 0.7451], ["O", "1a", 0.843, 0.3559, 0.0405]], "relaxed_in": "r²SCAN+U (U = 1.4 eV on Ti and 1 eV on V)", "starting_structure": "a guess, made by putting other elements into another crystal's structure, and relaxing or resizing it with learned potentials"}, "values": {"infrared_active_lines": 57, "strongest_line_cm-1": 467, "its_intensity_km_per_mol": 3375, "total_intensity_km_per_mol": 28988, "highest_polar_longitudinal_frequency_cm-1": 728, "lines": [{"frequency_cm-1": 132, "symmetry": "A", "relative_intensity": 3, "raman_active": true, "kinetic_energy": "V 66%, O 25%"}, {"frequency_cm-1": 157, "symmetry": "A", "relative_intensity": 27, "raman_active": true, "kinetic_energy": "V 70%, O 16%"}, {"frequency_cm-1": 163, "symmetry": "A", "relative_intensity": 6, "raman_active": true, "kinetic_energy": "V 61%, O 20%, Ti 18%"}, {"frequency_cm-1": 186, "symmetry": "A", "relative_intensity": 4, "raman_active": true, "kinetic_energy": "V 72%, O 15%"}, {"frequency_cm-1": 196, "symmetry": "A", "relative_intensity": 8, "raman_active": true, "kinetic_energy": "V 77%, O 16%"}, {"frequency_cm-1": 218, "symmetry": "A", "relative_intensity": 0, "raman_active": true, "kinetic_energy": "V 73%, Ti 15%"}, {"frequency_cm-1": 225, "symmetry": "A", "relative_intensity": 1, "raman_active": true, "kinetic_energy": "V 75%"}, {"frequency_cm-1": 227, "symmetry": "A", "relative_intensity": 1, "raman_active": true, "kinetic_energy": "V 75%, O 18%"}, {"frequency_cm-1": 234, "symmetry": "A", "relative_intensity": 3, "raman_active": true, "kinetic_energy": "V 83%"}, {"frequency_cm-1": 242, "symmetry": "A", "relative_intensity": 7, "raman_active": true, "kinetic_energy": "V 64%, O 18%, Ti 18%"}, {"frequency_cm-1": 248, "symmetry": "A", "relative_intensity": 2, "raman_active": true, "kinetic_energy": "V 70%, O 29%"}, {"frequency_cm-1": 271, "symmetry": "A", "relative_intensity": 4, "raman_active": true, "kinetic_energy": "O 51%, V 39%"}, {"frequency_cm-1": 276, "symmetry": "A", "relative_intensity": 10, "raman_active": true, "kinetic_energy": "V 79%"}, {"frequency_cm-1": 283, "symmetry": "A", "relative_intensity": 2, "raman_active": true, "kinetic_energy": "V 85%"}, {"frequency_cm-1": 286, "symmetry": "A", "relative_intensity": 0, "raman_active": true, "kinetic_energy": "V 88%"}, {"frequency_cm-1": 289, "symmetry": "A", "relative_intensity": 2, "raman_active": true, "kinetic_energy": "V 69%, O 27%"}, {"frequency_cm-1": 299, "symmetry": "A", "relative_intensity": 9, "raman_active": true, "kinetic_energy": "O 80%, V 17%"}, {"frequency_cm-1": 306, "symmetry": "A", "relative_intensity": 7, "raman_active": true, "kinetic_energy": "O 65%, V 33%"}, {"frequency_cm-1": 314, "symmetry": "A", "relative_intensity": 2, "raman_active": true, "kinetic_energy": "O 78%, V 21%"}, {"frequency_cm-1": 315, "symmetry": "A", "relative_intensity": 22, "raman_active": true, "kinetic_energy": "O 69%, V 28%"}, {"frequency_cm-1": 331, "symmetry": "A", "relative_intensity": 9, "raman_active": true, "kinetic_energy": "O 77%, V 16%"}, {"frequency_cm-1": 339, "symmetry": "A", "relative_intensity": 4, "raman_active": true, "kinetic_energy": "O 54%, V 45%"}, {"frequency_cm-1": 345, "symmetry": "A", "relative_intensity": 7, "raman_active": true, "kinetic_energy": "O 59%, V 34%"}, {"frequency_cm-1": 350, "symmetry": "A", "relative_intensity": 9, "raman_active": true, "kinetic_energy": "V 52%, O 45%"}, {"frequency_cm-1": 351, "symmetry": "A", "relative_intensity": 9, "raman_active": true, "kinetic_energy": "V 48%, O 46%"}, {"frequency_cm-1": 362, "symmetry": "A", "relative_intensity": 21, "raman_active": true, "kinetic_energy": "O 75%, V 23%"}, {"frequency_cm-1": 365, "symmetry": "A", "relative_intensity": 20, "raman_active": true, "kinetic_energy": "O 52%, V 47%"}, {"frequency_cm-1": 378, "symmetry": "A", "relative_intensity": 8, "raman_active": true, "kinetic_energy": "O 78%, V 20%"}, {"frequency_cm-1": 387, "symmetry": "A", "relative_intensity": 23, "raman_active": true, "kinetic_energy": "O 49%, V 47%"}, {"frequency_cm-1": 392, "symmetry": "A", "relative_intensity": 2, "raman_active": true, "kinetic_energy": "O 50%, V 47%"}, {"frequency_cm-1": 397, "symmetry": "A", "relative_intensity": 21, "raman_active": true, "kinetic_energy": "O 85%"}, {"frequency_cm-1": 405, "symmetry": "A", "relative_intensity": 0, "raman_active": true, "kinetic_energy": "O 69%, V 26%"}, {"frequency_cm-1": 410, "symmetry": "A", "relative_intensity": 7, "raman_active": true, "kinetic_energy": "O 53%, V 38%"}, {"frequency_cm-1": 417, "symmetry": "A", "relative_intensity": 6, "raman_active": true, "kinetic_energy": "O 88%"}, {"frequency_cm-1": 421, "symmetry": "A", "relative_intensity": 55, "raman_active": true, "kinetic_energy": "O 64%, V 29%"}, {"frequency_cm-1": 440, "symmetry": "A", "relative_intensity": 12, "raman_active": true, "kinetic_energy": "O 81%, V 18%", "motion": "stretches V–O"}, {"frequency_cm-1": 443, "symmetry": "A", "relative_intensity": 59, "raman_active": true, "kinetic_energy": "O 83%", "motion": "stretches V–O"}, {"frequency_cm-1": 450, "symmetry": "A", "relative_intensity": 39, "raman_active": true, "kinetic_energy": "O 89%", "motion": "stretches V–O"}, {"frequency_cm-1": 467, "symmetry": "A", "relative_intensity": 100, "raman_active": true, "kinetic_energy": "O 81%", "motion": "stretches V–O"}, {"frequency_cm-1": 479, "symmetry": "A", "relative_intensity": 91, "raman_active": true, "kinetic_energy": "O 85%", "motion": "stretches V–O"}, {"frequency_cm-1": 482, "symmetry": "A", "relative_intensity": 39, "raman_active": true, "kinetic_energy": "O 86%", "motion": "stretches V–O"}, {"frequency_cm-1": 486, "symmetry": "A", "relative_intensity": 51, "raman_active": true, "kinetic_energy": "O 84%", "motion": "stretches V–O"}, {"frequency_cm-1": 494, "symmetry": "A", "relative_intensity": 4, "raman_active": true, "kinetic_energy": "O 86%", "motion": "stretches V–O"}, {"frequency_cm-1": 505, "symmetry": "A", "relative_intensity": 5, "raman_active": true, "kinetic_energy": "O 91%", "motion": "stretches V–O"}, {"frequency_cm-1": 516, "symmetry": "A", "relative_intensity": 13, "raman_active": true, "kinetic_energy": "O 90%", "motion": "stretches V–O"}, {"frequency_cm-1": 531, "symmetry": "A", "relative_intensity": 16, "raman_active": true, "kinetic_energy": "O 91%", "motion": "stretches V–O"}, {"frequency_cm-1": 532, "symmetry": "A", "relative_intensity": 7, "raman_active": true, "kinetic_energy": "O 90%", "motion": "stretches V–O"}, {"frequency_cm-1": 534, "symmetry": "A", "relative_intensity": 11, "raman_active": true, "kinetic_energy": "O 93%", "motion": "stretches V–O"}, {"frequency_cm-1": 544, "symmetry": "A", "relative_intensity": 20, "raman_active": true, "kinetic_energy": "O 93%", "motion": "stretches V–O"}, {"frequency_cm-1": 557, "symmetry": "A", "relative_intensity": 30, "raman_active": true, "kinetic_energy": "O 94%", "motion": "stretches V–O"}, {"frequency_cm-1": 566, "symmetry": "A", "relative_intensity": 25, "raman_active": true, "kinetic_energy": "O 92%", "motion": "stretches V–O"}, {"frequency_cm-1": 575, "symmetry": "A", "relative_intensity": 2, "raman_active": true, "kinetic_energy": "O 95%", "motion": "stretches V–O"}, {"frequency_cm-1": 578, "symmetry": "A", "relative_intensity": 2, "raman_active": true, "kinetic_energy": "O 95%", "motion": "stretches V–O"}, {"frequency_cm-1": 599, "symmetry": "A", "relative_intensity": 3, "raman_active": true, "kinetic_energy": "O 90%", "motion": "stretches V–O"}, {"frequency_cm-1": 607, "symmetry": "A", "relative_intensity": 0, "raman_active": true, "kinetic_energy": "O 94%", "motion": "stretches V–O"}, {"frequency_cm-1": 637, "symmetry": "A", "relative_intensity": 5, "raman_active": true, "kinetic_energy": "O 91%", "motion": "stretches V–O"}, {"frequency_cm-1": 657, "symmetry": "A", "relative_intensity": 4, "raman_active": true, "kinetic_energy": "O 98%"}]}, "ground_state": {"method": "r²SCAN+U", "program": "dft", "energy_above_hull_meV_per_atom": 2, "magnetic_order": "antiferromagnetic"}, "notes_on_the_results": {"notes": ["The second strongest line, at 479 cm⁻¹, is 91% as strong as the strongest, so a small error could make them change places.", "The Born charges, as means over directions and each element's atoms, are 6.33 for Ti, 3.35 for V and −2.48 for O. A line's dipole needn't follow from the mean Born charges, since their principal values run from 0.85 to 5.98 for V and from −7.57 to 1.33 for O.", "The remaining notes are on the crystal's structure and ground state.", "Against the structure on which the magnetic orders were first compared, the lowest one's relaxation strains the crystal by up to 1.1% and shifts atoms by up to 0.08 Å."]}, "run_times": {"this_property": ["r²SCAN+U finite-difference Γ-point phonons with their ground state (40 atoms, 112 k-points, spin-polarised): 3.9 h on 16 vCPUs (AMD EPYC).", "r²SCAN+U single point with Berry-phase polarisation, 121 runs (40 atoms, 175 k-points, spin-polarised): 2.3 to 6.8 min each on 16 vCPUs, summing to 9.1 h.", "HSE06 single point (40 atoms, 24 k-points, spin-polarised): 62 min on 16 vCPUs (AMD EPYC).", "HSE06 DFPT permittivity and Born charges with their ground state (40 atoms, 24 k-points, further k-points of its own for the field's response, spin-polarised): 30 min on 32 vCPUs (AMD EPYC).", "Together these used 241 vCPU-hours."]}}